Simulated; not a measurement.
{"formula": "C10H13N2O7Re", "space_group": "P-1", "property": "orbital make-up of the electronic states", "method": {"name": "r²SCAN+rVV10, with Löwdin's projections of the states", "program": "our DFT code", "known_error": "In our tests on 61 crystals, our DFT code and VASP agreed within 0.05 eV on a centre and 1 point on a share nine times in ten, but another choice of orbitals often changes a share by 10 to 60% of itself, and typically moves a centre by 0.1 eV, or by 0.3 for an early metal's d and 0.7 for a metal's p."}, "notes": ["Our DFT code projects the states on free atoms' orbitals, made orthogonal by Löwdin's method, and our own script averages over energy, so counts and shares are approximate.", "A shell's centre is the mean energy of the middle 80% of its filled states, over all its element's atoms, and its marks are the means around their 10% and 90% points. Its count includes its share of the bonds, so a formally empty shell has one too.", "Energies are from the valence-band top, and states are counted down to −12 eV. A shell may have gaps between its marks, so its centre is a mean and needn't be a level. Weight in a distant band can pull a mark far out, and the centre too.", "The shares of the highest filled and the lowest empty state are means over any states that are degenerate with them. Those within 0.3 eV can differ, since a flatter band nearby can outweigh that state.", "The rest of the states lies in shells that aren't named, such as most elements' outer s, or in no orbital, as between the atoms. Most metals' empty p shells aren't projected on, so their neighbours' counts and shares take in part of that weight.", "These states are calculated without spin–orbit coupling, which would split Re 5d.", "The remaining notes are on the crystal's structure and ground state.", "In a crystal of molecules, the gap in r²SCAN+rVV10 was typically 35 to 45% narrower than by G₀W₀ in our tests."], "caution": "Some of these results are doubtful; see the notes after them.", "structure": {"cell": {"a": 6.664, "b": 8.412, "c": 11.411, "alpha": 86.71, "beta": 78.27, "gamma": 84.77}, "sites": [["N", "2i", 0.1257, 0.1182, 0.0871], ["N", "2i", 0.2453, 0.1726, 0.2949], ["H", "2i", -0.0229, 0.1474, 0.0789], ["H", "2i", 0.1209, 0.3623, 0.1221], ["H", "2i", 0.1413, 0.4336, 0.4543], ["H", "2i", 0.129, 0.2575, 0.3237], ["H", "2i", 0.1956, 0.0534, 0.0137], ["H", "2i", 0.2707, 0.3896, 0.7742], ["H", "2i", 0.231, 0.6896, 0.7608], ["H", "2i", 0.3224, 0.2953, 0.0043], ["H", "2i", 0.3289, 0.1521, 0.3605], ["H", "2i", 0.3486, 0.4779, 0.2246], ["H", "2i", 0.4743, 0.3901, 0.6472], ["H", "2i", 0.4347, 0.688, 0.6363], ["H", "2i", 0.4473, 0.5744, 0.8943], ["Re", "2i", 0.1418, 0.9497, 0.2423], ["C", "2i", 0.1416, 0.0276, 0.6844], ["C", "2i", 0.0948, 0.7674, 0.1632], ["C", "2i", 0.1793, 0.4643, 0.6121], ["C", "2i", 0.1828, 0.8271, 0.3817], ["C", "2i", 0.233, 0.2626, 0.0923], ["C", "2i", 0.333, 0.4553, 0.6913], ["C", "2i", 0.3748, 0.6239, 0.7202], ["C", "2i", 0.3768, 0.2331, 0.1824], ["C", "2i", 0.4701, 0.9076, 0.8631], ["C", "2i", 0.4741, 0.3867, 0.1952], ["O", "2i", 0.0028, 0.5272, 0.6425], ["O", "2i", 0.0692, 0.6597, 0.1103], ["O", "2i", 0.2463, 0.4047, 0.5062], ["O", "2i", 0.2009, 0.7586, 0.4708], ["O", "2i", 0.3137, 0.0146, 0.637], ["O", "2i", 0.2955, 0.8833, 0.9187], ["O", "2i", 0.4592, 0.9546, 0.1545]], "relaxed_in": "r²SCAN+rVV10", "starting_structure": "a measured one from the Crystallography Open Database"}, "values": {"filled_shells": {"N 2p": {"electrons_per_atom": 4.0, "centre_eV": -5.7, "lower_mark_eV": -9.0, "upper_mark_eV": -2.4}, "H 1s": {"electrons_per_atom": 0.6, "centre_eV": -5.86, "lower_mark_eV": -10.2, "upper_mark_eV": -2.7}, "Re 5d": {"electrons_per_atom": 5.7, "centre_eV": -2.04, "lower_mark_eV": -7.3, "upper_mark_eV": -0.1}, "C 2p": {"electrons_per_atom": 2.4, "centre_eV": -5.34, "lower_mark_eV": -8.7, "upper_mark_eV": -2.4}, "O 2p": {"electrons_per_atom": 4.6, "centre_eV": -4.76, "lower_mark_eV": -8.4, "upper_mark_eV": -1.3}}, "shares_within_0.3_eV_of_the_valence_band_top_percent": {"Re 5d": 54, "O 2p": 30, "C 2p": 12, "H 1s": 1, "N 2p": 1, "the rest": 2}, "shares_within_0.3_eV_of_the_conduction_band_bottom_percent": {"C 2p": 56, "O 2p": 25, "Re 5d": 6, "H 1s": 3, "N 2p": 1, "the rest": 10}, "shares_of_the_highest_filled_state_percent": {"Re 5d": 52, "O 2p": 35, "C 2p": 11, "H 1s": 1, "the rest": 1}, "shares_of_the_lowest_empty_state_percent": {"C 2p": 54, "O 2p": 25, "H 1s": 7, "Re 5d": 4, "the rest": 10}}, "ground_state": {"method": "r²SCAN+rVV10", "program": "our DFT code", "energy_above_hull_meV_per_atom": 136, "magnetic_order": "none"}, "notes_on_the_results": {"notes": ["What a shell has below the lowest energy that is counted, as in the 2s bands of N, O and F, is left out, so its count can be short. That limit may run through a band here, so the marks and centres of H 1s may depend on it.", "The remaining notes are on the crystal's structure and ground state.", "The crystal's relaxation moved far from the starting structure.", "Its volume ends 7% smaller than in the measured structure from which it began. The calculation leaves out thermal and zero-point expansion."]}, "run_times": {"this_property": ["Our DFT code, r²SCAN+rVV10 single point with density of states (66 atoms, 36 k-points, 315-point k-mesh for the density of states): 3.6 min on 16 vCPUs (Intel Xeon)."]}}